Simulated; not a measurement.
{"formula": "CoIn3", "space_group": "P4_2/mnm", "property": "phonon spectrum", "method": {"name": "harmonic phonons by finite displacements in r²SCAN", "program": "The DFT code for the forces and phonopy 4.13 for the interpolation, with our own scripts for the force constants and sums", "known_error": "In our tests on crystals that r²SCAN makes metals without moments, the entropy at 298 K was typically 2% from the measured one and at worst 13% too low (13 crystals), the highest optical frequency at Γ, without any longitudinal shift, typically 4% and at worst 14% (14), and the zone's boundary wasn't tested."}, "notes": ["The force constants are from frozen waves at 6 distinct wavevectors, on a superlattice that is at least 13 Å across.", "The electrons are smeared by 0.15 eV, which weakens any anomaly that comes from the Fermi surface.", "The sums over the modes are given whether or not the crystal survives to each temperature, and leave out anharmonicity, thermal expansion and the electrons' part.", "The k-points can move a metal's low modes far: in our tests a denser mesh raised one by half in one metal, and made a large imaginary one real in another.", "An instability that the Fermi surface causes between the calculated wavevectors could be missed, as could a weak one to a uniform strain.", "The Debye temperature is that of a Debye spectrum with the same mean frequency, and can lie far from the usual one, which rests on the sound waves.", "The dispersion's lines are in the reciprocal axes of the conventional cell, and run from Γ up to the wave that doubles the primitive cell. A point with * is interpolated, which is least sure for the lowest branches, and can make a real mode imaginary."], "caution": "The crystal's structure or ground state is in some doubt; see the notes after the results.", "values": {"has_imaginary_modes": false, "highest_frequency_cm-1": 245, "optical_frequencies_at_gamma_cm-1": [35, 37, 37, 48, 48, 70, 76, 83, 83, 92, 92, 94, 97, 100, 100, 101, 106, 107, 108, 110, 110, 110, 110, 114, 114, 117, 132, 132, 147, 162, 166, 166, 174, 187, 187, 187, 194, 199, 207, 209, 209, 222, 232, 245, 245], "frequencies_at_zone_boundary_cm-1": {"R": [31, 31, 40, 40, 52, 52, 54, 54, 73, 73, 82, 82, 87, 87, 91, 91, 96, 96, 105, 105, 112, 112, 119, 119, 125, 125, 125, 125, 136, 136, 145, 145, 147, 147, 147, 147, 192, 192, 196, 196, 218, 218, 220, 220, 233, 233, 234, 234], "Z": [36, 36, 51, 51, 52, 52, 57, 57, 58, 58, 64, 64, 91, 91, 95, 95, 105, 105, 105, 105, 106, 106, 115, 115, 125, 125, 130, 130, 132, 132, 132, 132, 135, 135, 164, 164, 189, 189, 204, 204, 210, 210, 216, 216, 218, 218, 245, 245], "X": [40, 40, 41, 41, 54, 54, 54, 54, 67, 67, 75, 75, 85, 85, 90, 90, 97, 97, 105, 105, 107, 107, 111, 111, 124, 124, 132, 132, 134, 134, 141, 141, 143, 143, 160, 160, 184, 184, 204, 204, 212, 212, 219, 219, 227, 227, 240, 240], "M": [40, 40, 46, 46, 53, 53, 56, 56, 63, 63, 74, 74, 81, 81, 99, 99, 100, 100, 106, 106, 112, 112, 116, 116, 123, 123, 126, 126, 133, 133, 136, 136, 139, 139, 169, 169, 191, 191, 194, 194, 206, 206, 215, 215, 230, 230, 241, 241], "A": [42, 42, 50, 50, 53, 53, 59, 59, 64, 64, 73, 73, 79, 79, 83, 83, 106, 106, 111, 111, 115, 115, 118, 118, 121, 121, 125, 125, 127, 127, 131, 131, 152, 152, 178, 178, 189, 189, 197, 197, 197, 197, 212, 212, 234, 234, 241, 241]}, "dispersion_cm-1": {"(ζ, 0, 0)": {"ζ = 0": [0, 0, 0, 35, 37, 37, 48, 48, 70, 76, 83, 83, 92, 92, 94, 97, 100, 100, 101, 106, 107, 108, 110, 110, 110, 110, 114, 114, 117, 132, 132, 147, 162, 166, 166, 174, 187, 187, 187, 194, 199, 207, 209, 209, 222, 232, 245, 245], "ζ = 1/4*": [28, 29, 37, 39, 42, 44, 48, 53, 68, 72, 77, 80, 85, 89, 93, 94, 99, 99, 100, 104, 108, 110, 110, 110, 119, 121, 121, 122, 123, 128, 136, 144, 154, 159, 162, 169, 182, 186, 197, 200, 202, 207, 214, 219, 225, 229, 240, 245], "ζ = 1/2": [40, 40, 41, 41, 54, 54, 54, 54, 67, 67, 75, 75, 85, 85, 90, 90, 97, 97, 105, 105, 107, 107, 111, 111, 124, 124, 132, 132, 134, 134, 141, 141, 143, 143, 160, 160, 184, 184, 204, 204, 212, 212, 219, 219, 227, 227, 240, 240]}, "(ζ, ζ, 0)": {"ζ = 0": [0, 0, 0, 35, 37, 37, 48, 48, 70, 76, 83, 83, 92, 92, 94, 97, 100, 100, 101, 106, 107, 108, 110, 110, 110, 110, 114, 114, 117, 132, 132, 147, 162, 166, 166, 174, 187, 187, 187, 194, 199, 207, 209, 209, 222, 232, 245, 245], "ζ = 1/4*": [35, 36, 37, 41, 48, 48, 52, 60, 66, 74, 74, 77, 78, 88, 93, 94, 98, 100, 104, 105, 107, 109, 111, 114, 120, 122, 123, 128, 131, 131, 135, 143, 147, 149, 160, 172, 183, 189, 198, 200, 201, 208, 216, 221, 225, 230, 239, 243], "ζ = 1/2": [40, 40, 46, 46, 53, 53, 56, 56, 63, 63, 74, 74, 81, 81, 99, 99, 100, 100, 106, 106, 112, 112, 116, 116, 123, 123, 126, 126, 133, 133, 136, 136, 139, 139, 169, 169, 191, 191, 194, 194, 206, 206, 215, 215, 230, 230, 241, 241]}, "(0, 0, ζ)": {"ζ = 0": [0, 0, 0, 35, 37, 37, 48, 48, 70, 76, 83, 83, 92, 92, 94, 97, 100, 100, 101, 106, 107, 108, 110, 110, 110, 110, 114, 114, 117, 132, 132, 147, 162, 166, 166, 174, 187, 187, 187, 194, 199, 207, 209, 209, 222, 232, 245, 245], "ζ = 1/4*": [28, 28, 37, 37, 41, 42, 50, 50, 70, 71, 74, 74, 90, 92, 93, 99, 101, 102, 102, 106, 106, 108, 113, 114, 114, 115, 120, 120, 122, 132, 132, 142, 151, 156, 165, 165, 188, 188, 201, 203, 203, 206, 209, 209, 222, 228, 245, 245], "ζ = 1/2": [36, 36, 51, 51, 52, 52, 57, 57, 58, 58, 64, 64, 91, 91, 95, 95, 105, 105, 105, 105, 106, 106, 115, 115, 125, 125, 130, 130, 132, 132, 132, 132, 135, 135, 164, 164, 189, 189, 204, 204, 210, 210, 216, 216, 218, 218, 245, 245]}}, "density_of_states": {"bin_width_cm-1": 20, "percent_of_modes": [0, 4, 12, 7, 12, 16, 14, 7, 3, 7, 9, 7, 2]}, "mean_frequency_cm-1": 127, "mean_frequency_by_element_cm-1": {"Co": 187, "In": 107}, "debye_temperature_of_the_mean_frequency_K": 243, "widest_gap_cm-1": 0, "zero_point_energy_meV_per_atom": 23.6, "vibrational_free_energy_meV_per_atom": {"50 K": 22, "100 K": 16, "200 K": -9, "298 K": -46, "600 K": -204, "1000 K": -473}, "vibrational_entropy_J_per_K_mol_atoms": {"50 K": 6.5, "100 K": 16.8, "200 K": 31.5, "298 K": 40.9, "600 K": 58.0, "1000 K": 70.7}, "isochoric_heat_capacity_J_per_K_mol_atoms": {"50 K": 10.8, "100 K": 18.7, "200 K": 23.0, "298 K": 24.0, "600 K": 24.7, "1000 K": 24.9}, "isochoric_specific_heat_at_298_K_J_per_g_K": 0.238, "mean_on_site_force_constant_N_per_m": {"Co": 129, "In": 93}, "rms_displacement_along_one_axis_at_298_K_Å": {"Co": 0.079, "In": 0.109}, "rms_displacement_along_one_axis_at_0_K_Å": {"Co": 0.042, "In": 0.042}, "rms_displacement_by_axis_at_298_K_Å": {"Co": {"c": 0.083, "perpendicular to c": 0.076}, "In": {"c": 0.114, "perpendicular to c": 0.106}}}, "structure": {"cell": {"a": 6.808, "c": 7.074}, "sites": [["Co", "4f", 0.1529, 0.1529, 0], ["In", "4c", 0, 0.5, 0], ["In", "8j", 0.3458, 0.3458, 0.2581]], "relaxed_in": "r²SCAN", "starting_structure": "a measured one from the Crystallography Open Database"}, "ground_state": {"method": "r²SCAN", "program": "dft", "energy_above_hull_meV_per_atom": 0, "magnetic_order": "none"}, "notes_on_the_results": {"notes": ["The zone's boundary is listed only where a wave doubles the cell. The softest mode there has 97% of its kinetic energy on In. In moves furthest.", "The spectrum has no gap wider than 6 cm⁻¹.", "The remaining notes are on the crystal's structure and ground state.", "Learned potentials relaxed some other structures of this formula and put them higher, and DFT didn't calculate them, so one may still be lower."]}, "run_times": {"this_property": ["r²SCAN single point (16 atoms, 128 k-points): 34 s on 4 vCPUs (AMD EPYC).", "r²SCAN single point, 36 runs: from 20 s (16 atoms, 128 k-points) to 98 s (32 atoms, 64 k-points) on 16 vCPUs (AMD EPYC), summing to 43 min.", "phonopy, phonon spectrum and thermal properties from given force constants (16 atoms): 2 s on 4 vCPUs (AMD EPYC).", "phonopy, phonon density of states from given force constants (16 atoms): 2 s on 4 vCPUs (AMD EPYC).", "phonopy, phonon dispersion from given force constants (16 atoms): 1 s on 4 vCPUs (AMD EPYC).", "Together these used 11 vCPU-hours."]}}